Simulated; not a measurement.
{"formula": "Rb2PbPdF6", "space_group": "Fm-3m", "property": "altermagnetism and spin splitting", "method": {"name": "r²SCAN", "program": "dft", "known_error": "Its classing of a given order agreed with a second analysis for all 137 antiferromagnets in our tests, so it is as sure as the calculated order and structure."}, "notes": ["In the calculated order, spins are opposed in half of the Pd–Pd pairs at 6.43 Å and in all at 9.10 Å. The real crystal's pattern can be another.", "The values leave out spin–orbit coupling.", "The remaining notes are on the crystal's structure and ground state.", "r²SCAN can choose the wrong magnetic order, or give one to a crystal that really has none."], "caution": "The crystal's structure or ground state is in some doubt; see the notes after the results.", "structure": {"cell": {"a": 9.095}, "sites": [["Rb", "8c", 0.25, 0.25, 0.25], ["Pb", "4a", 0, 0, 0], ["Pd", "4b", 0.5, 0.5, 0.5], ["F", "24e", 0.2618, 0, 0]], "relaxed_in": "r²SCAN", "starting_structure": "a calculated one from the Alexandria database"}, "values": {"is_altermagnet": false, "largest_spin_moment_within_a_sphere_μB": 1.37}, "ground_state": {"method": "r²SCAN", "program": "dft", "energy_above_hull_meV_per_atom": 52, "magnetic_order": "antiferromagnetic"}, "notes_on_the_results": {"notes": ["It isn't an altermagnet, since a translation takes one spin's atoms to the other's, which makes the two spins' bands the same at every k-point. None of the orders that were searched is one.", "The remaining notes are on the crystal's structure and ground state.", "Without a U, the gap in r²SCAN of a compound with moments on an open d shell can be several times too narrow."]}}